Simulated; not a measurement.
{"formula": "SrLa12Ni6", "space_group": "Im-3", "property": "relaxed structure and formation energy", "method": {"name": "r²SCAN", "program": "dft", "known_error": "On alloys and other crystals with few anions or none in our tests, it missed measured formation enthalpies by 0.05 eV per atom and volumes by 1.5% on average. Its competing phases and elements may have used any of our builds. Put on one zero, their energies agreed within 0.13 meV per atom in nine of ten, but about one magnetic run in fifty ended in another state."}, "notes": ["A learned potential took the relaxation's first steps, and DFT finished it. No distortion of lower symmetry was looked for, except any that an order of spins or orbitals brings, so the crystal may be unstable against one.", "The hull is built from a list of measured and predicted phases of these elements, in the same method. Most of those were relaxed by a learned potential and then loosely by DFT, which in a few left the potential's cell as it was.", "In our tests the cohesive energies of 22 transition metals missed by 0.4 eV per atom on average, and a compound carries its elements' errors in proportion.", "The states at the Fermi level are averaged over about 0.1 eV.", "Our list of phases has no other structure of this formula, so none was compared."], "values": {"formation_energy_eV_per_atom": -0.16, "energy_above_hull_meV_per_atom": 39, "cohesive_energy_eV_per_atom": 4.21, "band_gap_eV": 0.0, "states_at_fermi_level_per_eV_per_atom": 1.37, "unenhanced_sommerfeld_coefficient_mJ_per_K2_per_mol_of_atoms": 3.23, "density_g_per_cm3": 6.09, "volume_Å3_per_atom": 30.23, "magnetic_order": "none", "dimensions_of_bonding": 3, "is_polar": false, "nearest_neighbours_Å": {"Ni–Ni": 2.55, "La–Ni": 2.73, "Sr–La": 3.91}, "neighbours": {"Sr": "12 La at 3.91 Å [icosahedron]", "La": "3 Ni (1 at 2.73 and 2 at 2.98 Å), 6 La (1 at 3.70, 4 at 3.77 and 1 at 3.92 Å) and 1 Sr at 3.91 Å [1 more Ni at 3.90 Å]", "Ni": "1 Ni at 2.55 Å and 6 La (2 at 2.73 and 4 at 2.98 Å)"}, "lowest_mixture_of_other_formulas": [{"formula": "La7Ni3", "space_group": "P6_3mc", "share_of_atoms": 0.789, "formation_energy_eV_per_atom": -0.2, "structure_is_from": "the Materials Project"}, {"formula": "LaNi", "space_group": "Cmcm", "share_of_atoms": 0.158, "formation_energy_eV_per_atom": -0.264, "structure_is_from": "the Materials Project"}, {"formula": "Sr", "share_of_atoms": 0.053}], "energy_above_that_mixture_meV_per_atom": 39}, "structure": {"cell": {"a": 10.474}, "sites": [["Sr", "2a", 0, 0, 0], ["La", "24g", 0, 0.1871, 0.3232], ["Ni", "12e", 0.122, 0, 0.5]], "relaxed_in": "r²SCAN", "before_relaxation": {"source": "a guess, made by putting other elements into a known structure and scaling its cell", "space_group": "Im-3", "cell": {"a": 10.452}, "sites": [["Sr", "2a", 0, 0, 0], ["La", "24g", 0, 0.1864, 0.3178], ["Ni", "12e", 0.1223, 0, 0.5]]}}, "notes_on_the_results": {"notes": ["The formation energy is relative to fcc Sr (ferromagnetic in r²SCAN, unlike the real metal; the moments lower that metal by about 8 meV per Sr atom), double hcp La and ferromagnetic fcc Ni.", "No lower state came from starting with parallel or opposed spins. The first, coarse run had moments, which died in the relaxation."]}, "run_times": {"relaxation_and_ground_state": ["The learned potential PET-OMat, first guess at the structure, which DFT may not use (19 atoms): 9 s on 4 vCPUs (AMD EPYC).", "r²SCAN single point, 5 runs (19 atoms): from 30 s (4×4×4 k-mesh, light settings) to 88 s (4×4×4 k-mesh, spin-polarised, light settings) on 4 vCPUs (Intel Xeon), summing to 5.4 min.", "r²SCAN single point, 6 runs: from 24 s (19 atoms, 6×6×6 k-mesh) to 74 s (38 atoms, 32 k-points, spin-polarised, light settings) on 16 vCPUs (Intel Xeon), summing to 4.6 min.", "r²SCAN relaxation, 2 runs (19 atoms, 5×5×5 k-mesh, spin-polarised, 5 steps): 66 s to 1.7 min each on 16 vCPUs (Intel Xeon).", "r²SCAN single point with band energies (19 atoms, 5×5×5 k-mesh, bands at 35 k-points): 25 s on 16 vCPUs (Intel Xeon).", "Together these used 2.5 vCPU-hours."]}}